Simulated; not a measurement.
{"formula": "C16H12CoN2O6", "space_group": "P2_1/c", "property": "refractive index and optical absorption", "method": {"name": "r²SCAN+rVV10 by independent particles, moved to HSE06's gap, without excitons, local fields, phonons or spin–orbit coupling", "program": "dft", "known_error": "We have no test on magnets, and in our tests on 54 other crystals with direct gaps over 1.2 eV, it missed the refractive index measured below the gap by 3% on average."}, "notes": ["The onsets share the error of HSE06's gap. In our tests on 44 magnetic insulators of 3d metals, HSE06 missed the measured gap, mostly an edge of absorption, by 0.7 eV on average, and was usually too wide.", "The remaining notes are on the crystal's structure and ground state.", "Without a U, the gap in r²SCAN+rVV10 of a compound with moments on an open d shell can be several times too narrow.", "r²SCAN+rVV10 can choose the wrong magnetic order, or give one to a crystal that really has none."], "caution": "Some of these results are doubtful; see the notes after them.", "values": {"refractive_index_at_long_wavelengths": 1.73, "electronic_permittivity": 3.04, "refractive_index_at_589_nm": 1.77, "refractive_index_at_589_nm_by_polarisation": {"at 24° from c": 1.51, "along b": 1.77, "at 29° from a": 2.02}, "birefringence_at_long_wavelengths": 0.47, "birefringence_at_589_nm": 0.516, "abbe_number": 29, "onset_of_direct_absorption_at_1_per_μm_eV": 4.11, "onset_above_band_gap_eV": 0.35, "onset_of_direct_absorption_at_10_per_μm_eV": 5.43, "direct_absorption_at_589_nm_per_μm": 0, "efficiency_of_an_ideal_solar_cell_0.5_μm_thick_by_direct_absorption_percent": 0.0}, "structure": {"cell": {"a": 15.193, "b": 6.618, "c": 7.222, "beta": 95.13}, "sites": [["N", "4e", 0.4655, 0.2153, 0.7874], ["H", "4e", 0.0293, 0.1425, 0.3968], ["H", "4e", 0.0706, 0.1297, 0.6039], ["H", "4e", 0.2063, 0.0893, 0.9001], ["H", "4e", 0.2235, 0.0544, 0.3687], ["H", "4e", 0.36, 0.1031, 0.0562], ["H", "4e", 0.376, 0.043, 0.5314], ["Co", "2a", 0, 0, 0], ["C", "4e", 0.1175, 0.7437, 0.2723], ["C", "4e", 0.207, 0.7334, 0.3732], ["C", "4e", 0.2446, 0.5474, 0.4266], ["C", "4e", 0.2541, 0.588, 0.9111], ["C", "4e", 0.3293, 0.539, 0.5137], ["C", "4e", 0.3385, 0.5937, 0.0003], ["C", "4e", 0.3763, 0.7191, 0.5498], ["C", "4e", 0.4636, 0.7144, 0.6394], ["O", "4e", 0.0617, 0.2198, 0.4967], ["O", "4e", 0.0677, 0.5867, 0.2667], ["O", "4e", 0.0949, 0.5922, 0.6955]], "relaxed_in": "r²SCAN+rVV10", "starting_structure": "a measured one from the Crystallography Open Database"}, "ground_state": {"method": "r²SCAN+rVV10", "program": "dft", "energy_above_hull_meV_per_atom": 214, "magnetic_order": "ferromagnetic", "kind_of_order_is_decided_in_this_method": false}, "notes_on_the_results": {"notes": ["Every transition is moved up by 2.08 eV, which makes the least direct gap 3.76 eV, as in HSE06. That is also its band gap, to within 0.02 eV.", "The transition across r²SCAN+rVV10's least direct gap, at Γ, is forbidden or nearly so: its Kane energy 2|p|²/m is under 0.01 eV. The first transition at that point whose mean Kane energy is 1 eV or more lies 1.90 eV higher.", "Direct absorption that is under 1 per μm, but can still matter in a thick piece, begins at the least direct gap of 3.76 eV.", "Some polarisation reaches 1 per μm at 4.00 eV, and at 5.28 eV all of them do, a spread of 1.28 eV. The first polarisation lies along b and the last nearly perpendicular to the ab plane, 90° apart. In between, the strongest absorption falls back to 0.77 per μm, at 4.68 eV.", "Up to 11 eV, the mean ε₂, smoothed by 0.1 eV, has peaks of 0.67 at 4.3 eV, 6.2 at 6.0 eV, 3.1 at 7.5 eV and 3.4 at 10.4 eV.", "The mean indices, the absorption, its onsets and the efficiency are from n and k averaged over the three principal polarisations, whose permittivities are the eigenvalues of the complex tensor. The electronic permittivity is the mean of those eigenvalues in the static limit, and so needn't be the mean index squared.", "The shift exceeds the gap that it corrects, so the strength of the absorption near the edge is uncertain. Where that absorption is strong, the index is uncertain too, even at long wavelengths. In a magnet one shift for all transitions is crude, and those within an ion's own shell, which colour many such crystals, are missing. Local fields would lower the index and the absorption most for light polarised perpendicular to its layers. In our tests on four layered semiconductors, that index less the one within the layers was 0.2 to 0.6 too high, so a large birefringence may be half the real one, and a small one many times too small or of the wrong sign.", "The remaining notes are on the crystal's structure and ground state.", "The magnetic order is undecided, since the lowest states are too close to rank with confidence."]}, "run_times": {"this_property": ["HSE06 single point with band energies (74 atoms, 12 k-points, bands at 6 k-points, spin-polarised): 92 s on 32 vCPUs (AMD EPYC).", "r²SCAN+rVV10 single point with independent-particle optics (74 atoms, 60 k-points, 30-point k-mesh for the optics, 328 bands, k·p interpolation between the k-points, spin-polarised): 2.6 min on 16 vCPUs (AMD EPYC).", "r²SCAN+rVV10 single point with independent-particle optics (74 atoms, 60 k-points, 1 k-point for the optics, 105 empty bands, spin-polarised): 3.1 min on 16 vCPUs (AMD EPYC).", "Together these used 2.3 vCPU-hours."]}}